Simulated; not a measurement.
{"molecule": "IrCp(NMe3)", "what": "How (cyclopentadienyl)(trimethylamine)iridium ionises, takes up an electron and breaks into ions, in the gas", "formula": "C8H14IrN", "ligands": {"Cp": "cyclopentadienyl", "NMe3": "trimethylamine"}, "about": "Each species is calculated as one molecule in vacuum, in its lowest form found. Molecules are chosen to fill series, and some have never been made.", "series": ["The ions of MCp(NMe3), in the gas", "The ions of IrCpL (L neutral), in the gas", "Ions by the loss of Cp from MCp(NMe3), in the gas", "Ions by the loss of Cp from IrCpL (L neutral), in the gas", "Ions by the loss of NMe3 from MCp(NMe3), in the gas", "Ions by the loss of L from IrCpL (L neutral), in the gas"], "method": {"program": "PySCF 2.15.1, with density fitting. Our own code converges most of its orbitals, by direct minimisation, moves the atoms, and does some of its sums in a faster order.", "structures": "Relaxed in ωB97X-D3(BJ) and def2-TZVP (def2-SVP on C and H past 12 atoms), with core potentials beyond Kr, and with diffuse s and p functions for an anion. Differences of its forces gave the harmonic vibrations. Hirshfeld's charges and spins rest on spherical, spin-restricted Hartree–Fock atoms in their ground configurations, with fractional fillings.", "search": "A neutral's shapes, conformers and spins were searched with the learned potential OrbMol-v2, and then with DFT. Each ion was relaxed in its likely spins, first in def2-SVP, from the neutral's structure, from forms that the potential proposed and, with up to 8 atoms, from stretched and bent ones. It's the lowest form that any start reached, even if its bonds changed. Other isomers weren't searched for, and may lie lower. For Ir(NMe3)⁻, a low form with other bonds that the search had passed over was then tried in ωB97M-V. Whatever its spin, such a further form is given only if, with the shared terms, it's over 0.05 eV below the first in ωB97M-V, and below it in another functional too.", "energies": "Differences of single points on those structures, with all electrons and scalar relativity (X2C), in x2c-TZVPPall with diffuse s, p and d functions (on H, x2c-TZVPall with a diffuse s). Each electronic state is the lowest found in ωB97X-D3(BJ), and the other methods start from it. Open shells are unrestricted, and so is a singlet where that was found to lower it. The main method is ωB97M-V, whose VV10 term is added after convergence, and B2GP-PLYP is a double hybrid. Each species has the spin that is lowest in ωB97M-V, unless all three other functionals put another lower. PBE0, and r²SCAN more so, tend to spread a hole or an extra electron too widely, which makes such ions too stable. An anion counts only if it holds its electron, in ωB97M-V and at its own structure, since the energy of one that doesn't depends on the basis.", "shared_terms": "Every method's value includes the same spin–orbit shift, from two-component X2C with Boettger's screening, in a split-valence basis, with 30% exact and 70% non-collinear Slater exchange, whose spin part is scaled where a transition metal's spin would otherwise change. In tests that scaling itself lowered a state by up to 0.14 eV (2% of an ionisation energy), and which states had it isn't recorded. The shift can also miss much of a degenerate level's lowering, which matters most in small radicals of heavy metals. Adiabatic values and thresholds are for 0 K, with the same unscaled zero-point energies. Vertical ones have none. An affinity is positive where the anion lies below the neutral.", "neutrals_whose_search_was_refined_in_PBE0-D3(BJ)_in_dft": ["IrCp(NMe3)", "Cp", "IrCp", "NMe3"]}, "checks_against_measurements": ["On 24 measured vertical ionisation energies of transition metals' compounds (d⁰ and d¹⁰ halides and oxides, metallocenes and two carbonyls), ωB97M-V is off by a mean of 0.22 eV (2.3%), which passes the limit of 5% that was set beforehand, as do its trends. It had no case like this one, so this counts as unchecked.", "On 23 measured adiabatic ionisation energies of transition metals' compounds (small oxides, carbonyls, Cp compounds and three monofluorides), ωB97M-V is off by a mean of 0.22 eV (2.9%), which passes the limit of 5% that was set beforehand, as do its trends. It had no case like this one, so this counts as unchecked.", "On 36 measured adiabatic electron affinities of transition metals' compounds (mostly oxides and carbonyls, with only two halides), ωB97M-V is off by a mean of 0.20 eV (9.8%), which passes the limit of 12% that was set beforehand, as do its trends. It had no case like this one, so this counts as unchecked.", "On 14 measured vertical detachment energies (two thirds of them of metal halides' closed-shell anions), ωB97M-V is off by a mean of 0.13 eV (2.7%), but that is too few to judge. It gave no value for 1 more. Its mean signed error is -2.0%, and its largest is 0.22 eV. Its differences between related molecules are 17% off, and 5 of the 5 that are clearly not zero have the right sign. The other methods' mean errors are PBE0-D3(BJ) 11.1% on 14, r²SCAN-D4 15.0% on 14, B2GP-PLYP-D3(BJ) 5.4% on 14, CCSD(T) 1.2% on 14.", "On 16 measured thresholds of dissociative ionisation (of halomethanes, three hydrides and three carbonyls), ωB97M-V is off by a mean of 0.25 eV (2.1%), which passes the limit of 3% that was set beforehand, as do its trends. It had no case like this one, so this counts as unchecked.", "Vertical affinities and the other thresholds have no check of their own."], "check_of_the_search": "120 of these molecules, of up to 25 atoms, were drawn at random and calculated again from other starts, with twice the search. Of 63 main-group ones, 59 kept their ionisation energies and adiabatic affinity within 0.05 eV (about 0.5% of an ionisation energy), and in 1 a value changed by over 0.2 eV or only one search found the ion. Of 57 with a transition metal, 54 kept their ionisation energies and adiabatic affinity within 0.05 eV (about 0.5% of an ionisation energy), and in none a value changed by over 0.2 eV or only one search found the ion.", "check_in_a_second_code": "Psi4 1.11 repeated ωB97M-V's single points for 56 small molecules drawn at random, from its own first guess and with no search for the electronic state. Of 99 adiabatic ionisation energies and affinities, 88 agree within 0.02 eV (about 0.2% of an ionisation energy, or 1% of an affinity), and 9 differ by over 0.1 eV. In 8 of those Psi4's total energies are the higher, as they would be if it stopped in a higher state. The median difference is 0.3 meV. ", "doubts": ["Some of these results are doubtful; see the notes after them."], "ionisation": {"vertical_ionisation_energy": {"eV": {"ωB97M-V": 5.6, "PBE0-D3(BJ)": 5.55, "r²SCAN-D4": 5.57, "B2GP-PLYP-D3(BJ)": 5.6}, "agreement": "They agree on its sign, and span 0.05 eV (1% of ωB97M-V's).", "of_which_eV": {"spin–orbit": -0.14}}, "adiabatic_ionisation_energy": {"the_ion_is": "rearranged", "eV": {"ωB97M-V": 5.28, "PBE0-D3(BJ)": 5.2, "r²SCAN-D4": 5.3, "B2GP-PLYP-D3(BJ)": 5.22}, "agreement": "They agree on its sign, and span 0.10 eV (2% of ωB97M-V's).", "of_which_eV": {"zero-point": 0.02, "spin–orbit": 0.04}}, "the_ion's_relaxation_from_the_neutral's_structure_in_ωB97M-V_eV": -0.52, "the_orbital_that_is_emptied_in_ωB97M-V": {"percent_on": {"Ir 5d": 38, "C 2p": 29, "Ir 6s": 25, "beyond the free atoms' filled and partly filled shells": 6}, "rms_radius_Å": 1.9, "without_that_electron_it_is_a": "doublet"}, "notes": ["IrCp(NMe3)⁺ has 1 new Ir–H contact at a bonding distance (1.85 Å).", "A spectrum is unlikely to show the adiabatic value, since that form is so unlike the neutral, and a barrier may lie between them."]}, "attachment": {"adiabatic_electron_affinity": {"the_ion_is": "rearranged", "eV": {"ωB97M-V": 0.1, "PBE0-D3(BJ)": 0.17, "r²SCAN-D4": 0.28, "B2GP-PLYP-D3(BJ)": 0.34}, "agreement": "They agree on its sign, and span 0.24 eV (240% of ωB97M-V's).", "of_which_eV": {"zero-point": 0.09, "spin–orbit": 0.08}}, "anion's_vertical_detachment_energy": {"the_ion_is": "rearranged", "eV": {"ωB97M-V": 0.67, "PBE0-D3(BJ)": 0.7, "r²SCAN-D4": 0.76, "B2GP-PLYP-D3(BJ)": 0.93}, "agreement": "They agree on its sign, and span 0.26 eV (39% of ωB97M-V's).", "of_which_eV": {"spin–orbit": -0.09}}, "the_extra_electron's_orbital_in_the_relaxed_anion_in_ωB97M-V": {"percent_on": {"Ir 5d": 88, "Ir 6s": 7}, "rms_radius_Å": 1.4, "without_that_electron_it_is_a": "triplet"}, "notes": ["At the neutral's structure, IrCp(NMe3)⁻ isn't bound in these calculations, so no vertical affinity is given.", "IrCp(NMe3)⁻ has 1 stretched or broken Ir–C bond (3.09 Å).", "A spectrum is unlikely to show the adiabatic value, since that form is so unlike the neutral, and a barrier may lie between them.", "With its dipole of 4.2 D in ωB97M-V, the neutral may hold an electron very weakly at its own structure, farther out than these bases reach."]}, "breaking": {"a_threshold_is": "The least energy that an electron has to bring, for two parts at rest in their lowest forms. An ion can appear later than that, since no barrier or rate of breaking is calculated, and attachment happens only at the molecule's resonances, which aren't calculated either. A negative threshold means that the step gives out energy. To break a bond into neutrals or an ion pair, an electron usually has to excite the molecule first, which can take several eV more than the energy given. Only the breaks that are listed were calculated, and another, such as one within a ligand or the loss of H2 or HX, may need less.", "breaks": [{"parts": [{"species": "Ir(NMe3)", "name": "(trimethylamine)iridium", "spins": {"Ir(NMe3)": "doublet", "Ir(NMe3)⁺": "singlet", "Ir(NMe3)⁻": "triplet"}, "in_ωB97M-V_eV": {"adiabatic ionisation energy, to Ir(NMe3)⁺ (rearranged)": 5.95, "adiabatic electron affinity, to Ir(NMe3)⁻ (as loosely held pieces)": 0.43}, "notes": ["Ir(NMe3)⁺ has 1 stretched or broken Ir–N bond (3.01 Å), 2 stretched or broken C–H bonds (2.46, 3.06 Å), 1 new Ir–C contact at a bonding distance (1.99 Å) and 2 new Ir–H contacts at a bonding distance (1.53, 1.54 Å).", "In the search's def2-SVP, the lowest form with the neutral's bonds is a triplet 0.3 eV higher, which may not be a minimum.", "Ir(NMe3)⁻ has 1 stretched or broken Ir–N bond (4.30 Å). Without the long bond, its pieces are Ir (Hirshfeld charge -0.83) and C3H9N (Hirshfeld charge -0.17)."]}, {"species": "Cp", "name": "cyclopentadienyl radical", "spins": {"Cp": "doublet", "Cp⁺": "triplet", "Cp⁻": "singlet"}, "in_ωB97M-V_eV": {"adiabatic ionisation energy": 8.32, "adiabatic electron affinity": 1.78}}], "thresholds": [{"bond dissociation energy at 0 K": "IrCp(NMe3) → Ir(NMe3) + Cp", "eV": {"ωB97M-V": 3.46, "PBE0-D3(BJ)": 3.5, "r²SCAN-D4": 3.48, "B2GP-PLYP-D3(BJ)": 3.64}, "agreement": "They agree on its sign, and span 0.18 eV (5% of ωB97M-V's).", "of_which_eV": {"zero-point": -0.16, "spin–orbit": -0.22}}, {"dissociative ionisation": "e⁻ + IrCp(NMe3) → Ir(NMe3)⁺ (rearranged) + Cp + 2 e⁻", "eV": {"ωB97M-V": 9.41, "PBE0-D3(BJ)": 9.31, "r²SCAN-D4": 9.16, "B2GP-PLYP-D3(BJ)": 9.51}, "agreement": "They agree on its sign, and span 0.35 eV (4% of ωB97M-V's).", "of_which_eV": {"zero-point": -0.34, "spin–orbit": 0.18}, "dissociation_energy_of_IrCp(NMe3)⁺_into_these_in_ωB97M-V_eV": 4.13}, {"dissociative ionisation": "e⁻ + IrCp(NMe3) → Ir(NMe3) + Cp⁺ + 2 e⁻", "eV": {"ωB97M-V": 11.77, "PBE0-D3(BJ)": 11.74, "r²SCAN-D4": 11.68, "B2GP-PLYP-D3(BJ)": 11.83}, "agreement": "They agree on its sign, and span 0.15 eV (1% of ωB97M-V's).", "of_which_eV": {"zero-point": -0.08, "spin–orbit": -0.22}, "dissociation_energy_of_IrCp(NMe3)⁺_into_these_in_ωB97M-V_eV": 6.49}, {"dissociative attachment": "e⁻ + IrCp(NMe3) → Ir(NMe3)⁻ (as loosely held pieces) + Cp", "eV": {"ωB97M-V": 3.02, "PBE0-D3(BJ)": 2.96, "r²SCAN-D4": 2.95, "B2GP-PLYP-D3(BJ)": 3.19}, "agreement": "They agree on its sign, and span 0.24 eV (8% of ωB97M-V's).", "of_which_eV": {"zero-point": -0.22, "spin–orbit": -0.22}, "dissociation_energy_of_IrCp(NMe3)⁻_into_these_in_ωB97M-V_eV": 3.12}, {"dissociative attachment": "e⁻ + IrCp(NMe3) → Ir(NMe3) + Cp⁻", "eV": {"ωB97M-V": 1.67, "PBE0-D3(BJ)": 1.77, "r²SCAN-D4": 1.79, "B2GP-PLYP-D3(BJ)": 1.81}, "agreement": "They agree on its sign, and span 0.14 eV (8% of ωB97M-V's).", "of_which_eV": {"zero-point": -0.16, "spin–orbit": -0.22}, "dissociation_energy_of_IrCp(NMe3)⁻_into_these_in_ωB97M-V_eV": 1.77}, {"ion pair": "e⁻ + IrCp(NMe3) → Ir(NMe3)⁺ (rearranged) + Cp⁻ + e⁻", "eV": {"ωB97M-V": 7.63, "PBE0-D3(BJ)": 7.58, "r²SCAN-D4": 7.47, "B2GP-PLYP-D3(BJ)": 7.67}, "agreement": "They agree on its sign, and span 0.20 eV (3% of ωB97M-V's).", "of_which_eV": {"zero-point": -0.34, "spin–orbit": 0.18}}]}, {"parts": [{"species": "IrCp", "name": "(cyclopentadienyl)iridium", "spins": {"IrCp": "triplet", "IrCp⁺": "doublet", "IrCp⁻": "quartet"}, "in_ωB97M-V_eV": {"adiabatic ionisation energy": 6.4, "adiabatic electron affinity": 1.08}}, {"species": "NMe3", "name": "trimethylamine", "spins": {"NMe3": "singlet", "NMe3⁺": "doublet"}, "in_ωB97M-V_eV": {"adiabatic ionisation energy": 7.72}, "notes": ["No form of NMe3⁻ was found that holds its electron and lies less than 1 eV above NMe3, in ωB97X-D3(BJ) and without zero-point energy."]}], "thresholds": [{"bond dissociation energy at 0 K": "IrCp(NMe3) → IrCp + NMe3", "eV": {"ωB97M-V": 1.78, "PBE0-D3(BJ)": 1.76, "r²SCAN-D4": 1.81, "B2GP-PLYP-D3(BJ)": 1.92}, "agreement": "They agree on its sign, and span 0.16 eV (9% of ωB97M-V's).", "of_which_eV": {"zero-point": -0.11, "spin–orbit": -0.05}}, {"dissociative ionisation": "e⁻ + IrCp(NMe3) → IrCp⁺ + NMe3 + 2 e⁻", "eV": {"ωB97M-V": 8.18, "PBE0-D3(BJ)": 8.2, "r²SCAN-D4": 8.4, "B2GP-PLYP-D3(BJ)": 8.27}, "agreement": "They agree on its sign, and span 0.22 eV (3% of ωB97M-V's).", "of_which_eV": {"zero-point": -0.1, "spin–orbit": -0.04}, "dissociation_energy_of_IrCp(NMe3)⁺_into_these_in_ωB97M-V_eV": 2.9}, {"dissociative ionisation": "e⁻ + IrCp(NMe3) → IrCp + NMe3⁺ + 2 e⁻", "eV": {"ωB97M-V": 9.5, "PBE0-D3(BJ)": 9.32, "r²SCAN-D4": 9.27, "B2GP-PLYP-D3(BJ)": 9.62}, "agreement": "They agree on its sign, and span 0.35 eV (4% of ωB97M-V's).", "of_which_eV": {"zero-point": -0.16, "spin–orbit": -0.05}, "dissociation_energy_of_IrCp(NMe3)⁺_into_these_in_ωB97M-V_eV": 4.22}, {"dissociative attachment": "e⁻ + IrCp(NMe3) → IrCp⁻ + NMe3", "eV": {"ωB97M-V": 0.7, "PBE0-D3(BJ)": 0.65, "r²SCAN-D4": 0.6, "B2GP-PLYP-D3(BJ)": 0.78}, "agreement": "They agree on its sign, and span 0.18 eV (26% of ωB97M-V's).", "of_which_eV": {"zero-point": -0.13, "spin–orbit": 0.03}, "dissociation_energy_of_IrCp(NMe3)⁻_into_these_in_ωB97M-V_eV": 0.8}, {"ion pair": "e⁻ + IrCp(NMe3) → IrCp⁻ + NMe3⁺ + e⁻", "eV": {"ωB97M-V": 8.42, "PBE0-D3(BJ)": 8.21, "r²SCAN-D4": 8.07, "B2GP-PLYP-D3(BJ)": 8.49}, "agreement": "They agree on its sign, and span 0.42 eV (5% of ωB97M-V's).", "of_which_eV": {"zero-point": -0.17, "spin–orbit": 0.03}}]}], "notes": ["In ωB97M-V the lowest dissociative ionisation here is e⁻ + IrCp(NMe3) → IrCp⁺ + NMe3 + 2 e⁻, at 8.18 eV. It's the lowest in the other methods too.", "In ωB97M-V the lowest dissociative attachment here is e⁻ + IrCp(NMe3) → IrCp⁻ + NMe3, at 0.70 eV. It's the lowest in the other methods too."]}, "structures": [{"species": "IrCp(NMe3)", "spin": "triplet", "⟨S²⟩_in_ωB97M-V": 2.01, "in_ωB97X-D3(BJ)": {"parts": [{"part": "Ir", "count": 1, "Hirshfeld_charge_e": -0.07, "Hirshfeld_spin": 1.52}, {"part": "Cp", "count": 1, "distances_Å": {"Ir–C": [2.165, 2.216, 2.221, 2.298, 2.3]}, "Hirshfeld_charge_e": -0.16, "Hirshfeld_spin": 0.35}, {"part": "NMe3", "count": 1, "distances_Å": {"Ir–N": 2.148}, "Hirshfeld_charge_e": 0.24, "Hirshfeld_spin": 0.12}], "angles_degrees": {"Cp–Ir–N": [145]}, "zero_point_energy_eV": 5.661, "atoms_Å": "Ir 0.000 0.000 0.000; C -0.959 -0.573 1.914; C 0.277 0.047 2.281; C 0.254 1.398 1.809; C -0.995 1.619 1.150; C -1.753 0.397 1.207; H -1.263 -1.588 2.164; H 1.085 -0.424 2.839; H 1.043 2.137 1.943; H -1.331 2.559 0.715; H -2.776 0.259 0.861; C 1.732 0.489 -2.388; N 1.762 -0.356 -1.176; C 1.810 -1.777 -1.580; C 2.969 -0.035 -0.392; H 0.828 0.261 -2.967; H 2.627 0.303 -3.011; H 1.702 1.545 -2.091; H 2.706 -1.972 -2.201; H 1.839 -2.406 -0.682; H 0.907 -2.022 -2.153; H 2.930 1.019 -0.089; H 2.987 -0.658 0.511; H 3.883 -0.217 -0.989"}}, {"species": "IrCp(NMe3)⁺", "spin": "doublet", "⟨S²⟩_in_ωB97M-V": 0.75, "spins_relaxed": ["doublet", "quartet"], "starts_relaxed": {"by the learned potential": 32, "by DFT": 4}, "in_ωB97X-D3(BJ)": {"parts": [{"part": "Ir", "count": 1, "Hirshfeld_charge_e": 0.17, "Hirshfeld_spin": 0.66}, {"part": "Cp", "count": 1, "distances_Å": {"Ir–C": [2.128, 2.185, 2.195, 2.209, 2.244]}, "Hirshfeld_charge_e": 0.27, "Hirshfeld_spin": 0.26}, {"part": "NMe3", "count": 1, "distances_Å": {"Ir–N": 2.077}, "Hirshfeld_charge_e": 0.56, "Hirshfeld_spin": 0.08}], "angles_degrees": {"Cp–Ir–N": [150]}, "zero_point_energy_eV": 5.677, "atoms_Å": "Ir 0.000 0.000 0.000; C -1.529 -0.416 1.505; C -0.297 -0.173 2.217; C 0.146 1.131 1.891; C -0.817 1.708 0.970; C -1.892 0.770 0.805; H -2.115 -1.333 1.546; H 0.217 -0.887 2.861; H 1.052 1.616 2.255; H -0.783 2.720 0.566; H -2.786 0.914 0.199; C 1.216 0.746 -2.673; N 1.565 0.161 -1.356; C 1.425 -1.299 -1.310; C 2.869 0.663 -0.872; H 0.235 0.372 -2.995; H 1.982 0.481 -3.420; H 1.163 1.837 -2.567; H 1.240 -1.744 -2.297; H 2.265 -1.790 -0.807; H 0.458 -1.647 -0.718; H 2.799 1.753 -0.759; H 3.093 0.216 0.104; H 3.666 0.419 -1.593"}}, {"species": "IrCp(NMe3)⁻", "spin": "doublet", "⟨S²⟩_in_ωB97M-V": 0.76, "spins_relaxed": ["doublet", "quartet"], "starts_relaxed": {"by the learned potential": 48, "by DFT": 5}, "in_ωB97X-D3(BJ)": {"parts": [{"part": "Ir", "count": 1, "Hirshfeld_charge_e": -0.25, "Hirshfeld_spin": 0.91}, {"part": "Cp", "count": 1, "distances_Å": {"Ir–C": [2.172, 2.173, 2.781, 2.782, 3.092]}, "Hirshfeld_charge_e": -0.74, "Hirshfeld_spin": 0.08}, {"part": "NMe3", "count": 1, "distances_Å": {"Ir–N": 2.155}, "Hirshfeld_charge_e": -0.02, "Hirshfeld_spin": 0.0}], "angles_degrees": {"Cp–Ir–N": [148]}, "zero_point_energy_eV": 5.567, "atoms_Å": "Ir 0.000 0.000 0.000; C -1.264 -0.242 1.750; C -0.296 0.102 2.764; C -0.075 1.494 2.706; C -0.862 2.047 1.673; C -1.620 0.980 1.065; H -1.825 -1.181 1.719; H 0.169 -0.600 3.462; H 0.653 2.046 3.311; H -0.908 3.102 1.387; H -2.496 1.125 0.427; C 1.395 0.345 -2.637; N 1.680 -0.255 -1.325; C 1.979 -1.683 -1.508; C 2.845 0.413 -0.727; H 0.505 -0.135 -3.063; H 2.263 0.218 -3.324; H 1.177 1.412 -2.503; H 2.849 -1.818 -2.190; H 2.196 -2.131 -0.530; H 1.094 -2.181 -1.924; H 2.608 1.475 -0.579; H 3.040 -0.029 0.258; H 3.741 0.308 -1.379"}}], "notes_on_the_results": {"doubts": ["In the reference determinant of B2GP-PLYP-D3(BJ), Ir(NMe3) is a mixture of spins (⟨S²⟩ is 0.98, against 0.75 for a pure doublet), which makes B2GP-PLYP-D3(BJ) less sure.", "In PBE0-D3(BJ) and r²SCAN-D4, IrCp(NMe3)⁺ at the neutral's structure slid away from the electronic state that it started in."]}, "run_times": ["ωB97X-D3(BJ) relaxations of a neutral species, with its vibrations, and its single points in four functionals and with spin–orbit coupling, and its ions at that structure, its Hartree–Fock orbitals and its dipole in small fields, in PySCF (24 atoms): 1,714 s on 16 vCPUs (AMD EPYC).", "search over the ions' shapes, conformers and spins, with the learned potential OrbMol-v2, 5 runs (10 to 24 atoms): 28 to 315 s each on 4 vCPUs (AMD EPYC).", "ωB97X-D3(BJ) relaxations of a cation, with its vibrations, and its single points in four functionals and with spin–orbit coupling, in PySCF (24 atoms): 1,927 s on 16 vCPUs (AMD EPYC).", "ωB97X-D3(BJ) relaxations of an anion, with its vibrations, and its single points in four functionals and with spin–orbit coupling, in PySCF (24 atoms): 2,853 s on 16 vCPUs (AMD EPYC).", "search over shapes, conformers and spins, with the learned potential OrbMol-v2 (14 atoms): 44 s on 4 vCPUs (AMD EPYC).", "ωB97X-D3(BJ) relaxations of a neutral species, with its vibrations, and its single points in four functionals and with spin–orbit coupling, and its ions at that structure, its Hartree–Fock orbitals and its dipole in small fields, in PySCF, 2 runs (11 to 14 atoms): 1,415 to 1,460 s each on 8 vCPUs (AMD EPYC, Intel Xeon).", "ωB97X-D3(BJ) relaxations of a cation, with its vibrations, and its single points in four functionals and with spin–orbit coupling, in PySCF, 2 runs (11 to 14 atoms): 552 to 1,008 s each on 8 vCPUs (AMD EPYC).", "ωB97X-D3(BJ) relaxations of an anion, with its vibrations, and its single points in four functionals and with spin–orbit coupling, in PySCF, 2 runs (11 to 14 atoms): 1,280 to 1,588 s each on 8 vCPUs (AMD EPYC).", "ωB97X-D3(BJ) relaxations of an anion, with a single point in ωB97M-V, in PySCF (14 atoms): 118 s on 4 vCPUs (AMD EPYC).", "ωB97X-D3(BJ) relaxations of a neutral species, with its vibrations, and its single points in four functionals and with spin–orbit coupling, and its ions at that structure, its Hartree–Fock orbitals and its dipole in small fields, in PySCF, 2 runs (10 to 13 atoms): 304 to 519 s each on 4 vCPUs (AMD EPYC).", "ωB97X-D3(BJ) relaxations of a cation, with its vibrations, and its single points in four functionals and with spin–orbit coupling, in PySCF, 2 runs (10 to 13 atoms): 242 to 537 s each on 4 vCPUs (AMD EPYC).", "ωB97X-D3(BJ) relaxations of an anion, with its vibrations, and its single points in four functionals and with spin–orbit coupling, in PySCF (10 atoms): 441 s on 4 vCPUs (AMD EPYC).", "ωB97X-D3(BJ) relaxations of an anion, in PySCF (13 atoms): 129 s on 4 vCPUs (AMD EPYC)."]}